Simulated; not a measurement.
{"formula": "Sc2CrGa3", "space_group": "P6_3/mmc", "property": "electric field gradients and quadrupole couplings", "method": {"name": "r²SCAN", "program": "dft", "known_error": "In our tests on 74 crystals, none a known magnet or with a U, 83 quadrupole couplings lay typically 10% from the measured ones, but small ones can be far off, and in four salts with nearly degenerate d orbitals Fe's Mössbauer splittings were mostly 1.6 to 3 times too large."}, "notes": ["The gradients are for atoms at rest. Vzz is the tensor's principal value of largest size. A coupling is the size of eQVzz/h, for the isotope's tabulated quadrupole moment Q (Stone, IAEA, INDC(NDS)-0833, 2021).", "The gradients are those of the magnetic state, whose order, uneven filling of the orbitals or slight distortion can give a site a gradient or an asymmetry that the structure's symmetry forbids. Where it makes a site's atoms differ, the largest is given. An NQR line leaves out the hyperfine field of that order, which would split it.", "The remaining notes are on the crystal's structure and ground state.", "r²SCAN puts the magnetic metals Cr, Fe and Co too low in energy beside many of their compounds, so one that has been made can seem unstable, most of all where that element is among its competing phases.", "r²SCAN can give a metal moments that are too large, or that the real one lacks, and can choose the wrong order."], "caution": "Some of these results are doubtful; see the notes after them.", "values": {"sites": {"Sc": {"Vzz_1e21_V_per_m2": 1.2, "asymmetry": 0.0, "isotope": "45Sc", "quadrupole_coupling_size_MHz": 6.39, "highest_NQR_line_MHz": 1.37}, "Cr": {"Vzz_1e21_V_per_m2": 1.15, "asymmetry": 0.0, "isotope": "53Cr", "quadrupole_coupling_size_MHz": 4.16, "highest_NQR_line_MHz": 2.08}, "Ga": {"Vzz_1e21_V_per_m2": -7.97, "asymmetry": 0.04, "Vzz_axis": "along c", "isotope": "69Ga", "quadrupole_coupling_size_MHz": 32.9, "highest_NQR_line_MHz": 16.5}}}, "structure": {"cell": {"a": 5.357, "c": 8.303}, "sites": [["Sc", "4f", "1/3", "2/3", 0.0563], ["Cr", "2a", 0, 0, 0], ["Ga", "6h", 0.8304, 0.6608, 0.25]], "relaxed_in": "r²SCAN", "starting_structure": "a calculated one from the Alexandria database"}, "ground_state": {"method": "r²SCAN", "program": "dft", "energy_above_hull_meV_per_atom": 21, "magnetic_order": "ferromagnetic"}, "notes_on_the_results": {"notes": ["By Löwdin's projections, Ga's p orbital along the axis of Vzz holds 1.04 electrons, and the two across it 0.77 each on average. These counts move charge from anions to cations, so they compare only between sites with like neighbours, and to about 0.03 electron. In our tests such counts followed large changes of a gradient, but not always those of about 10%.", "At Sc and Cr, a coarser mesh of k-points may change the gradient by up to a quarter, or by 0.04 × 10²¹ V/m² where it is small."]}, "run_times": {"this_property": ["r²SCAN single point with electric field gradients, 2 runs (12 atoms, spin-polarised): 18 s (486 k-points) and 35 s (1,152 k-points) on 16 vCPUs (AMD EPYC).", "r²SCAN single point (12 atoms, 486 k-points, spin-polarised): 25 s on 16 vCPUs (AMD EPYC).", "Together these used 21 vCPU-minutes."]}}